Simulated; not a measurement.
{"formula": "Ca2NiPt2", "space_group": "Immm", "property": "electric field gradients and quadrupole couplings", "method": {"name": "r²SCAN", "program": "our DFT code", "known_error": "These runs use's own PAW data, which differ from the ground state's."}, "notes": ["The gradients are for atoms at rest. Vzz is the tensor's principal value of largest size. A coupling is the size of eQVzz/h, for the isotope's tabulated quadrupole moment Q (Stone, IAEA, INDC(NDS)-0833, 2021).", "Spin–orbit coupling is left out, which can move the gradients at and beside Pt. In our tests it moved some heavy elements' by next to nothing, and Bi's in Bi₂Se₃ by over half.", "We haven't compared a gradient at Pt with measurement, so the known error doesn't cover it."], "caution": "Some of these results are doubtful; see the notes after them.", "values": {"sites": {"Ca": {"Vzz_1e21_V_per_m2": -2.71, "asymmetry": 0.64, "isotope": "43Ca", "quadrupole_coupling_size_MHz": 2.68, "highest_NQR_line_MHz": 0.549}, "Ni": {"Vzz_1e21_V_per_m2": 2.31, "asymmetry": 0.49, "isotope": "61Ni", "quadrupole_coupling_size_MHz": 9.04, "highest_NQR_line_MHz": 4.7}, "Pt": {"Vzz_1e21_V_per_m2": -29.4, "asymmetry": 0.84, "Vzz_axis": "along b (towards a neighbouring Pt)"}}}, "structure": {"cell": {"a": 4.241, "b": 5.418, "c": 8.665}, "sites": [["Ca", "4i", 0, 0, 0.3036], ["Ni", "2b", 0, 0.5, 0.5], ["Pt", "4g", 0, 0.251, 0]], "relaxed_in": "r²SCAN", "starting_structure": "a calculated one from the Open Quantum Materials Database"}, "ground_state": {"method": "r²SCAN", "program": "our DFT code", "energy_above_hull_meV_per_atom": 12, "magnetic_order": "none"}, "notes_on_the_results": {"notes": ["By Löwdin's projections in our DFT code, Pt's d orbitals hold 9.13 electrons, and dxy + dx²−y² − (dxz + dyz)/2 − dz² is +0.12, with z along the axis of Vzz. These counts move charge from anions to cations, so they compare only between sites with like neighbours, and to about 0.03 electron. A positive imbalance makes Vzz more positive, but uneven p orbitals, which aren't counted, often outweigh it.", "The gradient at Pt is what is left of large parts that cancel.", "The gradient at Ni is less sure than the known error says. In our repeats of gradients over 0.3 × 10²¹ V/m² that passed our other checks, our DFT code's and VASP's sizes differed by over a quarter at 17 of 48 sites of Ni, against 4% of the sites of most other elements.", "At Ca and Ni, a coarser mesh of k-points may change the gradient by up to a quarter, or by 0.04 × 10²¹ V/m² where it is small.", "Where the asymmetry is near 1, Vzz's sign and axis say little."]}, "run_times": {"this_property": ["Our DFT code, r²SCAN single point with electric field gradients (5 atoms, 4,000 k-points): 2.2 min on 4 vCPUs (Intel Xeon).", "Our DFT code, r²SCAN single point with electric field gradients on a coarser k-mesh as a check (5 atoms, 1,920 k-points): 47 s on 4 vCPUs (Intel Xeon).", "Our DFT code, r²SCAN single point (5 atoms, 864 k-points): 21 s on 4 vCPUs (AMD EPYC).", "Together these used 13 vCPU-minutes."]}}